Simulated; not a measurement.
{"formula": "Fe2V2O7", "space_group": "C2/m", "property": "magnetic ordering temperature, exchange couplings and magnons", "method": {"name": "r²SCAN+U (U = 2.5 eV on Fe and 1 eV on V) fit to collinear orders' energies, with a classical Monte Carlo", "program": "The DFT code and UppASD 6.0.2", "known_error": "On oxides and fluorides with a U it was mostly too low, and came within a quarter of the measured ordering temperature for 7 of 9 in our first test but only 1 of 11 in a second, where it gave 0.1 to 2 times the measured one, and it was far too high for a ferromagnetic iodide."}, "notes": ["The couplings are from the energies of collinear orders, with the relaxed crystal held. 21 runs were made, in cells of up to 22 atoms. The k-meshes have 72 to 150 points.", "The magnons are from linear spin-wave theory without anisotropy.", "The Curie–Weiss temperature is much rougher than an ordering temperature, and can have the wrong sign where couplings compete.", "A coupling's neighbours are the number of such pairs that an atom of its first site has, on average.", "With the same couplings, quantum spins S would have mean-field and Curie–Weiss temperatures (S + 1)/S times as large as these classical ones.", "With a U the couplings and magnons may still be too strong. Classical spins order too low, which can hide that in the temperature.", "The remaining notes are on the crystal's structure and ground state.", "In our tests on oxides, the gap in r²SCAN with a U missed measured ones by 0.5 eV on average, and was about as often too wide as too narrow.", "r²SCAN+U can choose the wrong magnetic order, or give one to a crystal that really has none."], "structure": {"cell": {"a": 6.413, "b": 8.747, "c": 4.919, "beta": 101.21}, "sites": [["Fe", "4g", 0, 0.3106, 0], ["V", "4i", 0.2467, 0, 0.398], ["O", "2c", 0, 0, 0.5], ["O", "4i", 0.4161, 0, 0.7201], ["O", "8j", 0.2367, 0.1638, 0.2061]], "relaxed_in": "r²SCAN+U (U = 2.5 eV on Fe and 1 eV on V)", "starting_structure": "a calculated one from the Open Quantum Materials Database"}, "values": {"neel_temperature_K": 22, "mean_field_temperature_K": 34, "curie_weiss_temperature_K": 23, "model_keeps_the_order": true, "magnon_bandwidth_meV": 8.0, "fastest_magnon_speed_km_per_s": 0.83, "slowest_magnon_speed_km_per_s": 0.5, "mean_spins_with_what_they_induce_μB": {"Fe": 4.0}, "chief_couplings": [{"pair": "Fe–Fe", "distance_Å": 3.31, "neighbours": 1, "spins": "parallel", "J_meV": 0.38}, {"pair": "Fe–Fe", "distance_Å": 3.38, "neighbours": 2, "spins": "parallel", "J_meV": 3.11}, {"pair": "Fe–Fe", "distance_Å": 4.92, "neighbours": 2, "spins": "opposed", "J_meV": -0.43}, {"pair": "Fe–Fe", "distance_Å": 5.43, "neighbours": 1, "spins": "parallel", "J_meV": -0.33}, {"pair": "Fe–Fe", "distance_Å": 5.43, "neighbours": 4, "spins": "parallel", "J_meV": 0.26}, {"pair": "Fe–Fe", "distance_Å": 5.43, "neighbours": 2, "spins": "opposed", "J_meV": -0.13}, {"pair": "Fe–Fe", "distance_Å": 5.93, "neighbours": 2, "spins": "opposed", "J_meV": 0.02}, {"pair": "Fe–Fe", "distance_Å": 6.41, "neighbours": 2, "spins": "parallel", "J_meV": 0.03}, {"pair": "Fe–Fe", "distance_Å": 6.89, "neighbours": 4, "spins": "opposed", "J_meV": 0.06}, {"pair": "Fe–Fe", "distance_Å": 7.28, "neighbours": 2, "spins": "opposed", "J_meV": 0.03}, {"pair": "Fe–Fe", "distance_Å": 7.33, "neighbours": 2, "spins": "opposed", "J_meV": -0.37}]}, "ground_state": {"method": "r²SCAN+U", "program": "dft", "energy_above_hull_meV_per_atom": 33, "magnetic_order": "antiferromagnetic"}, "notes_on_the_results": {"notes": ["They are fitted to E = −Σ J e·e over pairs of unit vectors, so a positive J favours parallel spins. There are 11 couplings, out to 7.3 Å, which take in those of longer bonds. The fit has no separate term for 2 bonds within that reach, the shortest at 6.46 Å, so their couplings are either missing or taken in by others. The fit misses the energies by 0.01 meV per spin, where those energies span 8.8 meV per spin.", "All of one atom's couplings add up to: Fe +8.88 meV. In such a sum each counts as positive where it favours this order. In the model, parallel spins lie 1.5 meV per spin above this order, with the structure held.", "In the model this order is stable against every small turn, so no spiral, canting or other order lies lower.", "The remaining notes are on the crystal's structure and ground state.", "The crystal's relaxation began in space group P1 with 11 atoms in the primitive cell, and ended within 0.03 Å of the higher symmetry of space group C2/m."]}, "run_times": {"this_property": ["r²SCAN+U single point, 21 runs (spin-polarised): from 19 s (11 atoms, 150 k-points) to 50 s (22 atoms, 90 k-points) on 16 vCPUs, summing to 12 min.", "UppASD, classical Heisenberg Monte Carlo temperature scan with the model's ground state and spin waves (4 spins and 48 couplings per cell, supercells of some thousands of spins): 17 s on 16 vCPUs (Intel Xeon).", "Together these used 3.4 vCPU-hours."]}}